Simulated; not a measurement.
{"formula": "Na2Sc2PaSe6", "space_group": "C2/m", "property": "Bader charges", "method": {"name": "r²SCAN+rVV10, with Bader's analysis of the density", "program": "our DFT code", "known_error": "In our tests on over 100 crystals, our DFT code's and VASP's mean charges of an element differed by 0.01 e in the median, and by about 0.3 e at most, in perchlorates, where our DFT code's match a calculation with all the electrons."}, "notes": ["A Bader charge is not an oxidation state: in a salt it's usually smaller, and in an alloy it also counts how the atoms share the space.", "Our own script averages the atoms' charges, and gives any maximum of the density on a bond between two like atoms of a non-metal or metalloid to those atoms.", "The values leave out spin–orbit coupling.", "The remaining notes are on the crystal's structure and ground state.", "Few compounds of Pa have been made, so a missing competing phase is likelier than usual.", "A partly filled 5f shell has several states in r²SCAN, and a calculation can end in one that is up to 0.1 eV per atom above the lowest, with another gap and another ranking of the magnetic orders.", "r²SCAN puts the filled 5f levels of protactinium too high and the empty ones too low, so the real gap may be much wider than r²SCAN's.", "The ground state's two gaps alone don't show whether spin–orbit coupling has inverted the bands.", "With spin–orbit coupling a gap in r²SCAN+rVV10 is usually too narrow, unless the bands are inverted, so it needn't be nearer the real one than the gap without.", "r²SCAN+rVV10 can choose the wrong magnetic order, or give one to a crystal that really has none."], "caution": "The crystal's structure or ground state is in some doubt; see the notes after the results.", "structure": {"cell": {"a": 6.873, "b": 11.987, "c": 7.243, "beta": 108.29}, "sites": [["Na", "4g", 0, 0.1639, 0], ["Sc", "4h", 0, 0.3332, 0.5], ["Pa", "2c", 0, 0, 0.5], ["Se", "4i", 0.2734, 0, 0.2752], ["Se", "8j", 0.2457, 0.1733, 0.724]], "relaxed_in": "r²SCAN+rVV10", "starting_structure": "a calculated one from the Alexandria database"}, "values": {"mean_charges_e": {"Na": 0.86, "Sc": 1.81, "Pa": 2.1, "Se": -1.24}, "mean_basin_volumes_Å3": {"Na": 9.5, "Sc": 10.9, "Pa": 20.9, "Se": 36.8}}, "ground_state": {"method": "r²SCAN+rVV10", "program": "our DFT code", "energy_above_hull_meV_per_atom": 30, "magnetic_order": "ferromagnetic", "kind_of_order_is_decided_in_this_method": false}, "notes_on_the_results": {"notes": ["The remaining notes are on the crystal's structure and ground state.", "The ground state's moments on protactinium are the spins alone, without the orbital moments that spin–orbit coupling brings. The real moments on protactinium, and their order, may be quite different, or they may vanish.", "The magnetic order is undecided, since the lowest states are too close to rank with confidence."]}, "run_times": {"this_property": ["Our DFT code, r²SCAN+rVV10 single point with Bader charges (11 atoms, 160 k-points, spin-polarised): 66 s on 16 vCPUs (Intel Xeon)."]}}